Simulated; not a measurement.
{"formula": "FeSb2O4", "space_group": "P4_2/mbc", "property": "the optical frequencies, with the atoms that move in each", "method": {"name": "lattice dynamics at Γ, starting from the crystal as relaxed in r²SCANh", "program": "our DFT code", "as_run": ["Our DFT code calculated the vibrations at Γ from displacements in r²SCANh, for the relaxed crystal, in its magnetic order. The force constants come from a coarser k-mesh than usual, on which soft polar vibrations come out too soft."], "in_general": "The harmonic frequencies at the zone centre of the primitive cell are calculated in the ground state's own method and magnetic order, for a metal or an insulator. They leave out the longitudinal shift, anharmonicity and the rest of the zone, so they can't show that a crystal is stable. Against 15 or more crystals' measurements, r²SCAN's and HSE06's highest frequency was typically 2 or 3% off, more if soft. Our DFT code gives the force constants, or VASP the forces on displaced atoms, from which our own scripts take them. The scripts impose the crystal's symmetry and the acoustic sum rule, and find the modes."}, "notes": ["Our DFT code calculated the vibrations at Γ from displacements in r²SCANh, for the relaxed crystal, in its magnetic order. The force constants come from a coarser k-mesh than usual, on which soft polar vibrations come out too soft."], "caution": "Some of these results are doubtful; see the notes after them.", "values": {"lowest_optical_vibration_at_Γ_in_cm⁻¹": null, "highest_vibration_at_Γ_without_the_longitudinal_shift_in_cm⁻¹": null}, "structure": {"cell": {"a": 8.658, "c": 5.876}, "sites": [["Fe", "4d", 0, 0.5, 0.25], ["Sb", "8h", 0.1659, 0.1763, 0], ["O", "8g", 0.1792, 0.6792, 0.25], ["O", "8h", 0.1391, 0.3985, 0]], "relaxed_in": "r²SCANh", "starting_structure": "a measured one from the Crystallography Open Database"}, "notes_on_the_results": {"notes": ["This tool's values are printed only as calculated, and are too unsure to count as results. It has a soft vibration that may be polar, which may need a finer k-mesh than is used for a cell of this size.", "Optical vibrations at Γ in cm⁻¹, each with the element that has the largest share of its kinetic energy: 98i (×2, 94% O), 49 (×2, 90% Sb), 54 (80% Sb), 58 (76% Sb), 73 (82% Sb), 81 (×2, 59% Sb), 81 (×2, 72% Sb), 90 (82% Sb), 93 (47% O), 108 (51% O), 113 (87% Sb), 123 (92% Sb), 125 (84% Sb), 135 (×2, 60% Sb), 137 (×2, 46% Fe), 143 (×2, 41% O), 144 (59% O), 163 (71% Sb), 174 (65% O), 177 (83% Sb), 182 (×2, 76% O), 185 (85% Sb), 189 (64% O), 198 (92% Sb), 200 (×2, 81% Fe), 210 (64% Fe), 223 (×2, 48% Fe), 235 (×2, 50% Fe), 252 (×2, 53% O), 256 (83% O), 287 (50% Fe), 306 (78% O), 308 (78% O), 309 (74% O), 324 (×2, 83% O), 347 (×2, 49% O), 348 (65% O), 362 (83% O), 385 (87% O), 392 (83% O), 409 (×2, 88% O), 440 (100% O), 467 (×2, 86% O), 472 (89% O), 472 (×2, 96% O), 483 (92% O), 511 (98% O), 527 (92% O), 572 (×2, 92% O), 576 (×2, 92% O), 581 (93% O), 581 (93% O), 605 (92% O), 625 (94% O), 631 (×2, 92% O), 672 (95% O), 706 (94% O), 711 (×2, 94% O), 712 (92% O), 747 (93% O). In a polar crystal these are the transverse frequencies.", "An imaginary frequency means that in r²SCANh the crystal would distort along that vibration. Moving the atoms along the vibration at 98i cm⁻¹ would lower the space group to C2/c or P2_1/c, or further, depending on how its components are combined.", "By site, the lowest vibration's kinetic energy is 63% O2 and 31% O1.", "With an imaginary vibration, no element's frequency in step with its copies is given, nor the root mean square of all."]}, "run_times": {"this_calculation": ["Our DFT code, r²SCANh finite-difference Γ-point phonons with their ground state (28 atoms, 8 k-points, spin-polarised): 95 min on 32 vCPUs (Intel Xeon)."]}}